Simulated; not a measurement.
{"series": "A surface atom takes a neighbour's end group (the earlier steps: 1 × F₂; the group that moves: F)", "what_changes": "the surface and its site", "about": "These values are gathered from the members' own records, and the series may have further members that aren't given here. A pair of members is compared in the methods that have both. The methods disagree on it if two put it in opposite orders, each by more than any stated margin, and it's otherwise too close to tell if one is within that margin. Signs are counted likewise. A percentage is null where the mean size is within the margin. Agreement between methods doesn't show that they're right.", "quantities": [{"quantity": "the barrier from the lowest earlier minimum on the surface to the saddle, in eV", "methods_and_checks": ["Plane-wave PAW DFT on slabs in the DFT code, with no zero-point terms. A learned potential proposed the structures, r²SCAN+rVV10 converged them, and any other method is a single point on those. Against seven measured activation energies of eliminations from silanes, halodisilanes and germanes in the gas, r²SCAN+rVV10 with zero-point terms was off by 0.18 eV on average (8%), and missed our mark on the changes between like reactions (0.28 eV off, or about 100% of their mean size). On those molecules ωB97M-V (7%) and CCSD(T) (5%) met our marks. Taking SiF₂, SiCl₂, GeCl₂ or GeBr₂ out of a whole dimer on a perfect (100) terrace needed about twice the energy that their measured desorption temperatures imply (2.1 eV or 93% more, for an assumed prefactor of 10¹⁴ per second), which missed our mark, so a real face probably loses them by another route. RPBE has no dispersion term, so can put a state that dispersion binds, as it does a large adsorbed molecule, far too high. The methods' agreement is therefore also counted without it."], "members": [{"member": "bare Ge(100), with buckled dimers (p(2×2)); Ge", "note": "Its own record lists a doubt.", "r²SCAN+rVV10": 1.41, "HSE06-D3(BJ)": 1.5, "rev-vdW-DF2": 1.23, "RPBE": 1.34}, {"member": "bare Si(100), with buckled dimers (p(2×2)); Si", "note": "Its own record lists a doubt.", "r²SCAN+rVV10": 1.93, "HSE06-D3(BJ)": 1.97, "rev-vdW-DF2": 1.76, "RPBE": 1.82}], "agreement": {"margin": 0.03, "all methods but RPBE": {"on_each_member's_sign": {"agree": 2, "disagree": 0}, "on_each_pair's_order": {"agree": 1, "disagree": 0}}, "all methods": {"on_each_member's_sign": {"agree": 2, "disagree": 0}, "on_each_pair's_order": {"agree": 1, "disagree": 0}}, "HSE06-D3(BJ) against r²SCAN+rVV10": {"on_each_member's_sign": {"agree": 2, "disagree": 0}, "on_each_pair's_order": {"agree": 1, "disagree": 0}, "mean_difference": 0.065, "mean_absolute_difference_as_percent_of_the_mean_size": 3.9, "mean_absolute_difference_in_changes_between_members_as_percent_of_their_mean_size": 9.6}, "rev-vdW-DF2 against r²SCAN+rVV10": {"on_each_member's_sign": {"agree": 2, "disagree": 0}, "on_each_pair's_order": {"agree": 1, "disagree": 0}, "mean_difference": -0.175, "mean_absolute_difference_as_percent_of_the_mean_size": 10.5, "mean_absolute_difference_in_changes_between_members_as_percent_of_their_mean_size": 1.9}, "RPBE against r²SCAN+rVV10": {"on_each_member's_sign": {"agree": 2, "disagree": 0}, "on_each_pair's_order": {"agree": 1, "disagree": 0}, "mean_difference": -0.09, "mean_absolute_difference_as_percent_of_the_mean_size": 5.4, "mean_absolute_difference_in_changes_between_members_as_percent_of_their_mean_size": 7.7}}}, {"quantity": "the largest rise on the whole way from the reactants to the products, any desorption included, in eV", "methods_and_checks": ["Plane-wave PAW DFT on slabs in the DFT code, with no zero-point terms. A learned potential proposed the structures, r²SCAN+rVV10 converged them, and any other method is a single point on those. Against seven measured activation energies of eliminations from silanes, halodisilanes and germanes in the gas, r²SCAN+rVV10 with zero-point terms was off by 0.18 eV on average (8%), and missed our mark on the changes between like reactions (0.28 eV off, or about 100% of their mean size). On those molecules ωB97M-V (7%) and CCSD(T) (5%) met our marks. Taking SiF₂, SiCl₂, GeCl₂ or GeBr₂ out of a whole dimer on a perfect (100) terrace needed about twice the energy that their measured desorption temperatures imply (2.1 eV or 93% more, for an assumed prefactor of 10¹⁴ per second), which missed our mark, so a real face probably loses them by another route. RPBE has no dispersion term, so can put a state that dispersion binds, as it does a large adsorbed molecule, far too high. The methods' agreement is therefore also counted without it."], "members": [{"member": "bare Ge(100), with buckled dimers (p(2×2)); Ge", "note": "Its own record lists a doubt.", "r²SCAN+rVV10": 1.41, "HSE06-D3(BJ)": 1.5, "rev-vdW-DF2": 1.23, "RPBE": 1.34}, {"member": "bare Si(100), with buckled dimers (p(2×2)); Si", "note": "Its own record lists a doubt.", "r²SCAN+rVV10": 1.93, "HSE06-D3(BJ)": 1.97, "rev-vdW-DF2": 1.76, "RPBE": 1.82}], "agreement": {"margin": 0.03, "all methods but RPBE": {"on_each_member's_sign": {"agree": 2, "disagree": 0}, "on_each_pair's_order": {"agree": 1, "disagree": 0}}, "all methods": {"on_each_member's_sign": {"agree": 2, "disagree": 0}, "on_each_pair's_order": {"agree": 1, "disagree": 0}}, "HSE06-D3(BJ) against r²SCAN+rVV10": {"on_each_member's_sign": {"agree": 2, "disagree": 0}, "on_each_pair's_order": {"agree": 1, "disagree": 0}, "mean_difference": 0.065, "mean_absolute_difference_as_percent_of_the_mean_size": 3.9, "mean_absolute_difference_in_changes_between_members_as_percent_of_their_mean_size": 9.6}, "rev-vdW-DF2 against r²SCAN+rVV10": {"on_each_member's_sign": {"agree": 2, "disagree": 0}, "on_each_pair's_order": {"agree": 1, "disagree": 0}, "mean_difference": -0.175, "mean_absolute_difference_as_percent_of_the_mean_size": 10.5, "mean_absolute_difference_in_changes_between_members_as_percent_of_their_mean_size": 1.9}, "RPBE against r²SCAN+rVV10": {"on_each_member's_sign": {"agree": 2, "disagree": 0}, "on_each_pair's_order": {"agree": 1, "disagree": 0}, "mean_difference": -0.09, "mean_absolute_difference_as_percent_of_the_mean_size": 5.4, "mean_absolute_difference_in_changes_between_members_as_percent_of_their_mean_size": 7.7}}}, {"quantity": "the reaction energy, in eV", "methods_and_checks": ["Plane-wave PAW DFT on slabs in the DFT code, with no zero-point terms. A learned potential proposed the structures, r²SCAN+rVV10 converged them, and any other method is a single point on those. Against seven measured activation energies of eliminations from silanes, halodisilanes and germanes in the gas, r²SCAN+rVV10 with zero-point terms was off by 0.18 eV on average (8%), and missed our mark on the changes between like reactions (0.28 eV off, or about 100% of their mean size). On those molecules ωB97M-V (7%) and CCSD(T) (5%) met our marks. Taking SiF₂, SiCl₂, GeCl₂ or GeBr₂ out of a whole dimer on a perfect (100) terrace needed about twice the energy that their measured desorption temperatures imply (2.1 eV or 93% more, for an assumed prefactor of 10¹⁴ per second), which missed our mark, so a real face probably loses them by another route. RPBE has no dispersion term, so can put a state that dispersion binds, as it does a large adsorbed molecule, far too high. The methods' agreement is therefore also counted without it."], "members": [{"member": "bare Ge(100), with buckled dimers (p(2×2)); Ge", "note": "Its own record lists a doubt.", "r²SCAN+rVV10": 1.13, "HSE06-D3(BJ)": 1.14, "rev-vdW-DF2": 0.99, "RPBE": 1.15}, {"member": "bare Si(100), with buckled dimers (p(2×2)); Si", "note": "Its own record lists a doubt. It's to the lowest product found. The path's own is +1.54 eV in r²SCAN+rVV10. The lowest product also has Si50–Si53 parted, which its energy includes.", "r²SCAN+rVV10": 1.46, "HSE06-D3(BJ)": 1.47, "rev-vdW-DF2": 1.29, "RPBE": 1.49}], "agreement": {"margin": 0.03, "all methods but RPBE": {"on_each_member's_sign": {"agree": 2, "disagree": 0}, "on_each_pair's_order": {"agree": 1, "disagree": 0}}, "all methods": {"on_each_member's_sign": {"agree": 2, "disagree": 0}, "on_each_pair's_order": {"agree": 1, "disagree": 0}}, "HSE06-D3(BJ) against r²SCAN+rVV10": {"on_each_member's_sign": {"agree": 2, "disagree": 0}, "on_each_pair's_order": {"agree": 1, "disagree": 0}, "mean_difference": 0.01, "mean_absolute_difference_as_percent_of_the_mean_size": 0.8, "mean_absolute_difference_in_changes_between_members_as_percent_of_their_mean_size": 0.0}, "rev-vdW-DF2 against r²SCAN+rVV10": {"on_each_member's_sign": {"agree": 2, "disagree": 0}, "on_each_pair's_order": {"agree": 1, "disagree": 0}, "mean_difference": -0.155, "mean_absolute_difference_as_percent_of_the_mean_size": 12.0, "mean_absolute_difference_in_changes_between_members_as_percent_of_their_mean_size": 9.1}, "RPBE against r²SCAN+rVV10": {"on_each_member's_sign": {"agree": 2, "disagree": 0}, "on_each_pair's_order": {"agree": 1, "disagree": 0}, "mean_difference": 0.025, "mean_absolute_difference_as_percent_of_the_mean_size": 1.9, "mean_absolute_difference_in_changes_between_members_as_percent_of_their_mean_size": 3.0}}}]}